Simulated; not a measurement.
{"formula": "La4Ni3Sb8", "space_group": "P-4m2", "property": "orbital make-up of the electronic states", "method": {"name": "r²SCAN+rVV10, with Löwdin's projections of the states", "program": "our DFT code", "known_error": "In our tests on 61 crystals, our DFT code and VASP agreed within 0.05 eV on a centre and 1 point on a share nine times in ten, but another choice of orbitals often changes a share by 10 to 60% of itself, and typically moves a centre by 0.1 eV, or by 0.3 for an early metal's d and 0.7 for a metal's p."}, "notes": ["Our DFT code projects the states on free atoms' orbitals, made orthogonal by Löwdin's method, and our own script averages over energy, so counts and shares are approximate.", "A shell's centre is the mean energy of the middle 80% of its filled states, over all its element's atoms, and its marks are the means around their 10% and 90% points. Its count includes its share of the bonds, so a formally empty shell has one too.", "Energies are from the Fermi level, and states are counted down to −12 eV, or −17 for La 5d, Sb 5s and Sb 5p. A shell may have gaps between its marks, so its centre is a mean and needn't be a level. Weight in a distant band can pull a mark far out, and the centre too.", "Densities of states are of both spins, and are converged to about 5%, except beside narrow peaks and in dips. Those at the Fermi level are averaged over about 0.1 eV, so beside a steep edge they take in its tail.", "The rest of the states lies in shells that aren't named, such as most elements' outer s, or in no orbital, as between the atoms. Most metals' empty p shells aren't projected on, so their neighbours' counts and shares take in part of that weight.", "The d shell of La is wide enough to take in part of the neighbours' states, so its weight in the filled states and at the Fermi level can be too high.", "The f shell of La is empty in the free atom, so its count is mixed in from other states, and its weight in the filled states and at the Fermi level depends much on the projection.", "These states are calculated without spin–orbit coupling, which would split Sb 5p."], "values": {"filled_shells": {"La 5d": {"electrons_per_atom": 2.2, "centre_eV": -2.5, "lower_mark_eV": null, "upper_mark_eV": -0.4}, "La 4f": {"electrons_per_atom": 0.2, "centre_eV": -1.6, "lower_mark_eV": -5.0, "upper_mark_eV": -0.2}, "Ni 3d": {"electrons_per_atom": 8.9, "centre_eV": -1.77, "lower_mark_eV": -3.2, "upper_mark_eV": -0.6}, "Sb 5s": {"electrons_per_atom": 1.6, "centre_eV": -9.29, "lower_mark_eV": -10.7, "upper_mark_eV": -5.5}, "Sb 5p": {"electrons_per_atom": 3.5, "centre_eV": -2.7, "lower_mark_eV": -5.4, "upper_mark_eV": -0.7}}, "states_at_the_fermi_level_per_eV_per_atom": 0.61, "mean_states_per_eV_per_atom_in_ranges_from_the_fermi_level": {"−1.5 to 0 eV": 0.94, "−0.3 to 0 eV": 0.65, "0 to 0.3 eV": 0.46, "0 to 1.5 eV": 0.35}, "shares_at_the_fermi_level_percent": {"Sb 5p": 37, "Ni 3d": 31, "La 5d": 22, "La 4f": 5, "Sb 5s": 2, "the rest": 4}, "states_at_the_fermi_level_per_eV_per_atom_of_its_element": {"La 5d": 0.51, "La 4f": 0.1, "Ni 3d": 0.93, "Sb 5s": 0.027, "Sb 5p": 0.42}}, "structure": {"cell": {"a": 4.397, "c": 19.94}, "sites": [["La", "2g", 0, 0.5, 0.1217], ["La", "2g", 0, 0.5, 0.617], ["Ni", "1a", 0, 0, 0], ["Ni", "1b", 0.5, 0.5, 0], ["Ni", "1c", 0.5, 0.5, 0.5], ["Sb", "2e", 0, 0, 0.2515], ["Sb", "2f", 0.5, 0.5, 0.2523], ["Sb", "2g", 0, 0.5, 0.4413], ["Sb", "2g", 0, 0.5, 0.9372]], "relaxed_in": "r²SCAN+rVV10", "starting_structure": "a calculated one from the Alexandria database"}, "ground_state": {"method": "r²SCAN+rVV10", "program": "our DFT code", "energy_above_hull_meV_per_atom": 25, "magnetic_order": "none"}, "notes_on_the_results": {"notes": ["Part of La 5d lies far down, among the s bands, which pull its lower mark down to −8.1 eV, so that isn't given as a value.", "Within 1.5 eV of the Fermi level the density of states, per eV and atom and averaged over about 0.1 eV, is highest (1.93) at the lower end of that range. Within 1.5 eV of the Fermi level it is lowest (0.23) at +1.30 eV."]}, "run_times": {"this_property": ["Our DFT code, r²SCAN+rVV10 single point with density of states (15 atoms, 192 k-points, 900-point k-mesh for the density of states): 96 s on 16 vCPUs (AMD EPYC)."]}}